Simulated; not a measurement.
{"formula": "Ag2Au5Al2", "space_group": "C2/m", "property": "electric field gradients and quadrupole couplings", "method": {"name": "r²SCAN", "program": "dft", "known_error": "These runs use's own PAW data, which differ from the ground state's."}, "notes": ["The gradients are for atoms at rest. Vzz is the tensor's principal value of largest size. A coupling is the size of eQVzz/h, for the isotope's tabulated quadrupole moment Q (Stone, IAEA, INDC(NDS)-0833, 2021). A site's number counts its element's sites in the structure's order.", "Spin–orbit coupling is left out, which can move the gradients at and beside Au. In our tests it moved some heavy elements' by next to nothing, and Bi's in Bi₂Se₃ by over half."], "caution": "Some of these results are doubtful; see the notes after them.", "structure": {"cell": {"a": 13.959, "b": 4.32, "c": 5.481, "beta": 109.74}, "sites": [["Ag", "4i", 0.2115, 0, 0.3007], ["Au", "2a", 0, 0, 0], ["Au", "4i", 0.1604, 0, 0.7571], ["Au", "4i", 0.4213, 0, 0.6111], ["Al", "4i", 0.3869, 0, 0.0564]], "relaxed_in": "r²SCAN", "starting_structure": "a calculated one from the Alexandria database"}, "values": {"sites": {"Ag": {"Vzz_1e21_V_per_m2": 2.66, "asymmetry": 0.55}, "Au1": {"Vzz_1e21_V_per_m2": -8.46, "asymmetry": 0.52, "Vzz_axis": "at 57° to its shortest bond (to Al)", "isotope": "197Au", "quadrupole_coupling_size_MHz": 112, "highest_NQR_line_MHz": 58.3}, "Au2": {"Vzz_1e21_V_per_m2": 12.5, "asymmetry": 0.42, "Vzz_axis": "at 84° to its shortest bond (to Al)", "isotope": "197Au", "quadrupole_coupling_size_MHz": 166, "highest_NQR_line_MHz": 85.3}, "Au3": {"Vzz_1e21_V_per_m2": -2.87, "asymmetry": 0.22, "Vzz_axis": "at 49° to its shortest bond (to Al)", "isotope": "197Au", "quadrupole_coupling_size_MHz": 38.0, "highest_NQR_line_MHz": 19.1}, "Al": {"Vzz_1e21_V_per_m2": 1.83, "asymmetry": 0.54, "isotope": "27Al", "quadrupole_coupling_size_MHz": 6.49, "highest_NQR_line_MHz": 1.85}}}, "ground_state": {"method": "r²SCAN", "program": "dft", "energy_above_hull_meV_per_atom": 32, "magnetic_order": "none"}, "notes_on_the_results": {"notes": ["At Au3, a coarser mesh of k-points changes the gradient by 5%.", "By Löwdin's projections in the DFT code, Au1's d orbitals hold 9.69 electrons, and dxy + dx²−y² − (dxz + dyz)/2 − dz² is +0.01, with z along the axis of Vzz; Au2's d orbitals hold 9.70 electrons, and dxy + dx²−y² − (dxz + dyz)/2 − dz² is −0.07, with z along the axis of Vzz; Au3's d orbitals hold 9.70 electrons, and dxy + dx²−y² − (dxz + dyz)/2 − dz² is +0.05, with z along the axis of Vzz. These counts move charge from anions to cations, so they compare only between sites with like neighbours, and to about 0.03 electron. A positive imbalance makes Vzz more positive, but uneven p orbitals, which aren't counted, often outweigh it.", "The gradient at Au1, Au2 and Au3 is less sure than the known error says. Those of linear gold(I) were 11 to 38% too small, and those of square-planar gold(III) up to 1.9 mm/s off, most of all where the measured one is near zero.", "At Ag and Al, a coarser mesh of k-points may change the gradient by up to a quarter, or by 0.04 × 10²¹ V/m² where it is small."]}, "run_times": {"this_property": ["r²SCAN single point with electric field gradients (9 atoms, 2,880 k-points): 86 s on 16 vCPUs (Intel Xeon).", "r²SCAN single point with electric field gradients on a coarser k-mesh as a check (9 atoms, 1,296 k-points): 2.5 min on 4 vCPUs (Intel Xeon).", "r²SCAN single point (9 atoms, 576 k-points): 14 s on 16 vCPUs (AMD EPYC).", "Together these used 37 vCPU-minutes."]}}